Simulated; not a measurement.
{"formula": "ZrMnIr2", "space_group": "P4/mmm", "property": "Mössbauer parameters", "of": {"nucleus": "193Ir"}, "method": {"name": "r²SCAN", "program": "dft", "known_error": "These runs use the DFT code's usual PAW data, as the ground state did."}, "notes": ["The hyperfine field rests on the calculated magnetic order, leaves out its orbital and dipolar parts, which can be as large, and isn't given as a value. It has hardly been tested at this nucleus, and may be several times off.", "Spin–orbit coupling is left out, which can move the gradients at and beside Ir. In our tests it moved some heavy elements' by next to nothing, and Bi's in Bi₂Se₃ by over half.", "The gradients are those of the magnetic state, whose order, uneven filling of the orbitals or slight distortion can give a site a gradient or an asymmetry that the structure's symmetry forbids.", "Where the asymmetry is near 1, the signs and Vzz's axis say little.", "A range runs over a site's atoms, which the magnetic state makes differ.", "The remaining notes are on the crystal's structure and ground state.", "r²SCAN can give a metal moments that are too large, or that the real one lacks, and can choose the wrong order."], "values": {"sites": {"Ir": {"isomer_shift_mm_per_s": 0.78, "quadrupole_splitting_mm_per_s": {"from": 2.13, "to": 2.36}, "Vzz_1e21_V_per_m2": {"from": 12.1, "to": 13.8}, "asymmetry": {"from": 0.85, "to": 0.95}, "Vzz_axis": "along c", "contact_hyperfine_field_T": null}}}, "structure": {"cell": {"a": 4.192, "c": 3.596}, "sites": [["Zr", "1a", 0, 0, 0], ["Mn", "1c", 0.5, 0.5, 0], ["Ir", "2e", 0, 0.5, 0.5]], "relaxed_in": "r²SCAN", "starting_structure": "a calculated one from the Alexandria database"}, "ground_state": {"method": "r²SCAN", "program": "dft", "energy_above_hull_meV_per_atom": 0, "magnetic_order": "antiferromagnetic"}, "notes_on_the_results": {"notes": ["The parameters are for atoms at rest. Velocities are for the γ ray of 73 keV. The splitting has the sign of eQVzz, for the ground level's tabulated quadrupole moment Q of +751 mb (Stone, IAEA, INDC(NDS)-0833, 2021).", "At Ir the calculation gives a contact hyperfine field of size 0.0 to 76.3 T.", "By Löwdin's projections in the DFT code, Ir's d orbitals hold 8.11 electrons, and dxy + dx²−y² − (dxz + dyz)/2 − dz² is −0.09, with z along the axis of Vzz. These counts move charge from anions to cations, so they compare only between sites with like neighbours, and to about 0.03 electron. A positive imbalance makes Vzz more positive, but uneven p orbitals, which aren't counted, often outweigh it.", "The isomer shift is against Ir metal, from the density at the nucleus by a straight line that is fitted to the measured shifts of 7 sites. So few sites make the known error itself unsure, and five of them are complex ions, which we calculated in salts of our own choice."]}, "run_times": {"this_property": ["r²SCAN single point with electric field gradients, 3 runs (8 atoms, 3,094 k-points, spin-polarised): 57 s to 2.4 min each on 16 vCPUs (Intel Xeon), summing to 4.4 min.", "r²SCAN search for the lowest filling of the orbitals with electric field gradients (8 atoms, 3,094 k-points, spin-polarised): 85 s on 16 vCPUs (Intel Xeon).", "r²SCAN single point with electric field gradients on a coarser k-mesh as a check, 3 runs (8 atoms, 1,430 k-points, spin-polarised): 43 to 83 s each on 16 vCPUs (Intel Xeon), summing to 3.2 min.", "r²SCAN search for the lowest filling of the orbitals with electric field gradients on a coarser k-mesh as a check (8 atoms, 1,430 k-points, spin-polarised): 3.8 min on 16 vCPUs (Intel Xeon).", "r²SCAN single point (8 atoms, 700 k-points, spin-polarised): 40 s on 16 vCPUs (AMD EPYC).", "Together these used 3.6 vCPU-hours."]}}